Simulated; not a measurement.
{"formula": "HgHF3", "space_group": "P2_1/c", "property": "spin–orbit splittings at the band edges", "method": {"name": "r²SCAN with spin–orbit coupling", "program": "dft", "known_error": "In our tests on 11 semiconductors with no atom heavier than tellurium, r²SCAN's split-off energies were typically 5% under the measured ones (in Carrier and Wei, arXiv:cond-mat/0403409), while its gaps are usually too narrow, and its spin splittings have had only one test against measurement (Sakano et al., arXiv:1205.3005)."}, "notes": ["The bands, and so the gap, were made self-consistent with spin–orbit coupling, with no atom moved.", "The crystal has an inversion, which with time reversal keeps every level twofold, so no band's spins are split.", "Coordinates of k are in the reciprocal axes of the conventional cell.", "The remaining notes are on the crystal's structure and ground state.", "The gap of a halide in r²SCAN is typically 25 to 35% too narrow, by our tests.", "With spin–orbit coupling a gap in r²SCAN is usually too narrow, so it needn't be nearer the real one than the gap without."], "structure": {"cell": {"a": 5.149, "b": 6.258, "c": 8.318, "beta": 112.64}, "sites": [["Hg", "4e", 0.1434, 0.1472, 0.2091], ["H", "4e", 0.2961, 0.5583, 0.0784], ["F", "4e", 0.1273, 0.1535, 0.9341], ["F", "4e", 0.2263, 0.6098, 0.9228], ["F", "4e", 0.3679, 0.5207, 0.2117]], "relaxed_in": "r²SCAN", "starting_structure": "a calculated one from the Alexandria database"}, "values": {"r²SCAN_gap_without_the_coupling_eV": 2.2, "r²SCAN_gap_with_the_coupling_eV": 1.99, "valence_top_at": "near k = (0.31, 0, −0.04)", "conduction_bottom_at": "Γ", "valence_spin_splitting_meV": 0, "valence_spin_splitting_coefficient_α_eV_Å": 0, "conduction_spin_splitting_meV": 0, "conduction_spin_splitting_coefficient_α_eV_Å": 0}, "ground_state": {"method": "r²SCAN", "program": "dft", "energy_above_hull_meV_per_atom": 23, "magnetic_order": "none"}, "notes_on_the_results": {"notes": ["Without the coupling, neither edge is a threefold level that lies clear of the other bands, so no split-off energy is given."]}, "run_times": {"this_property": ["r²SCAN+SOC single point with band energies (20 atoms, 40 k-points, with a search for the band edges over many further k-points): 36 s on 16 vCPUs (Intel Xeon)."]}}